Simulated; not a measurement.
{"formula": "RbBa2P5O15", "space_group": "Pc", "property": "relaxed structure and ground state", "method": {"name": "PBEsol", "program": "VASP 6.6.1", "in_general": "The crystal is relaxed with density functional theory in VASP, a plane-wave PAW code, using PBEsol, a GGA functional, with spin. DFT starts from a learned potential's guess (PET-MAD or PET-OMat) where that lies near the starting structure, and from the starting structure too where the guess goes far. A few collinear magnetic orders are tried wherever a moment survives, and the relaxation keeps the starting symmetry unless such an order lowers it. All this is at 0 K, for perfectly ordered crystals, without zero-point energy, spin–orbit coupling, a Hubbard U or long-range dispersion forces. VASP gives the energies, forces and stresses, and our own optimiser moves the atoms and the cell, with the stress corrected for the finite cutoff."}, "structure": {"cell": {"a": 8.692, "b": 7.325, "c": 13.897, "beta": 128.56}, "sites": [["Rb", "2a", -0.0009, 0.1414, 0], ["Ba", "2a", 0.1801, 0.34, 0.3774], ["Ba", "2a", 0.5916, 0.368, 0.2904], ["P", "2a", 0.092, 0.3954, 0.6071], ["P", "2a", 0.3903, 0.1572, 0.9845], ["P", "2a", 0.4187, 0.1553, 0.7843], ["P", "2a", 0.7587, 0.3459, 0.6186], ["P", "2a", 0.8071, 0.05, 0.1871], ["O", "2a", 0.1986, 0.4521, 0.1988], ["O", "2a", 0.2368, 0.2259, 0.6447], ["O", "2a", 0.2909, 0.0147, 0.477], ["O", "2a", 0.3263, 0.2136, 0.8521], ["O", "2a", 0.3605, 0.3236, 0.0351], ["O", "2a", 0.43, 0.0468, 0.2784], ["O", "2a", 0.5732, 0.356, 0.4881], ["O", "2a", 0.5925, 0.2742, 0.831], ["O", "2a", 0.6203, 0.1213, 0.0543], ["O", "2a", 0.7617, 0.1642, 0.6844], ["O", "2a", 0.8124, 0.1266, 0.2894], ["O", "2a", 0.8162, 0.4989, 0.7064], ["O", "2a", 0.9349, 0.2975, 0.6138], ["O", "2a", 0.9812, 0.0845, 0.1924], ["O", "2a", 0.9938, 0.4379, 0.4746]], "relaxed_in": "PBEsol", "starting_structure": "a measured one from the Crystallography Open Database", "before_relaxation": {"space_group": "Pc", "cell": {"a": 8.681, "b": 7.312, "c": 13.837, "beta": 128.5}, "sites": [["Rb", "2a", 0, 0.1419, 0], ["Ba", "2a", 0.1846, 0.3415, 0.3802], ["Ba", "2a", 0.5922, 0.3731, 0.2901], ["P", "2a", 0.092, 0.395, 0.6084], ["P", "2a", 0.3895, 0.158, 0.984], ["P", "2a", 0.4145, 0.1497, 0.7819], ["P", "2a", 0.761, 0.3446, 0.6209], ["P", "2a", 0.8058, 0.0506, 0.1867], ["O", "2a", 0.1997, 0.4541, 0.1991], ["O", "2a", 0.2359, 0.2261, 0.6442], ["O", "2a", 0.291, 0.0118, 0.4781], ["O", "2a", 0.3274, 0.2117, 0.851], ["O", "2a", 0.3575, 0.3255, 0.0327], ["O", "2a", 0.4195, 0.0506, 0.2748], ["O", "2a", 0.5796, 0.3578, 0.4915], ["O", "2a", 0.5911, 0.2612, 0.8286], ["O", "2a", 0.6195, 0.1222, 0.0555], ["O", "2a", 0.7635, 0.1626, 0.6838], ["O", "2a", 0.8168, 0.1234, 0.2912], ["O", "2a", 0.8184, 0.4955, 0.7093], ["O", "2a", 0.9381, 0.2991, 0.6175], ["O", "2a", 0.9764, 0.0848, 0.1891], ["O", "2a", 0.9928, 0.4389, 0.4768]]}}, "values": {"volume_Å3_per_atom": 15.04, "density_g_per_cm3": 3.62, "formation_energy_eV_per_atom": -2.545, "band_gap_eV": 5.27, "least_direct_gap_eV": 5.31, "magnetic_order": "none"}, "measured": ["Measured at 173 K: a = 8.681 Å, b = 7.312 Å, c = 13.837 Å and β = 128.50° (Zhao et al., Journal of the American Chemical Society, 2014; COD 4121993). The relaxed volume is 0.7% larger. In the measured cell, the relaxed fractional coordinates put every atom within 0.10 Å of its measured place."], "notes_on_the_results": {"notes": ["Relaxed RbBa₂P₅O₁₅: space group Pc, 46 atoms in the primitive cell, 15.04 Å³ per atom, 3.62 g/cm³", "Neighbours: Rb has 10 O at 2.80 to 3.50 Å [2 more O at 3.77 to 3.81 Å]. Ba1 and Ba2 have 8 O at 2.62 to 3.05 Å [more O from 3.53 Å]. P1, P2, P3, P4 and P5 have 4 O at 1.49 to 1.65 Å. O1, O5 and O15 have 1 P at 1.50 to 1.51 Å, 2 Ba at 2.71 to 3.01 Å and 1 Rb at 3.10 to 3.16 Å. O2 and O10 have 2 P at 1.61 to 1.65 Å (128 to 137° apart) and 1 Rb at 3.22 to 3.50 Å. O3, O8 and O14 have 1 P at 1.49 to 1.50 Å, 1 Ba at 2.62 to 2.75 Å and 1 Rb at 2.80 to 2.98 Å. O4, O9 and O13 have 2 P at 1.60 to 1.63 Å (131 to 141° apart). O6 has 1 P at 1.49 Å, 1 Ba at 2.69 Å and 1 Rb at 3.38 Å. O7 and O12 have 1 P at 1.49 to 1.50 Å and 2 Ba at 2.74 to 2.99 Å. O11 has 1 P at 1.50 Å, 2 Ba at 2.62 and 3.05 Å and 1 Rb at 3.02 Å. The shortest Ba–P distance is 3.37 Å and Rb–P 3.54 Å.", "Formation energy: −2.545 eV per atom, from bcc Rb (space group Im-3m), bcc Ba (space group Im-3m), black P (space group Cmce; measured enthalpies usually start from red P or else from white P, which lies higher) and O₂ molecules.", "Magnetism: no moments survive from a start with parallel spins.", "Band gap (PBEsol): 5.27 eV, indirect, from the zone-boundary point k = (0.5, 0.5, 0) to Γ. The least direct gap is 5.31 eV, at Γ. Here k is in the reciprocal axes of the conventional cell."]}, "run_times": {"this_calculation": ["The learned potential PET-MAD, first guess at the structure, which DFT may not use (46 atoms): 21 s on 4 vCPUs (AMD EPYC).", "VASP, PBEsol single point, 2 runs (46 atoms): 5.9 min (8 k-points, spin-polarised, light settings) and 5.9 min (36 k-points) on 32 vCPUs.", "The learned potential PET-OMat, finite-difference Hessian to precondition DFT's relaxation (46 atoms): 24 s on 4 vCPUs (AMD EPYC).", "VASP, PBEsol relaxation (46 atoms, 8 k-points, 5 steps): 18 min on 32 vCPUs (Intel Xeon).", "VASP, PBEsol single point with band energies (46 atoms, 18 k-points, bands at 81 k-points): 23 min on 32 vCPUs (AMD EPYC).", "Together these used 28 vCPU-hours."]}}